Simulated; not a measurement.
{"molecule": "CuCl(NMe3)", "what": "The cross section and rate for the ionisation of chloro(trimethylamine)copper by electrons, with its polarisability, in the gas", "formula": "C3H9ClCuN", "ligands": {"NMe3": "trimethylamine"}, "about": "Each species is calculated as one molecule in vacuum, in its lowest form found. Molecules are chosen to fill series, and some have never been made.", "series": ["The ions of MCl(NMe3), in the gas", "The ions of Cu(NMe3)X, in the gas", "The ions of CuClL (L neutral), in the gas"], "method": {"structure": "The lowest form found of the neutral, a singlet, from starts that the learned potential OrbMol-v2 proposed. It was relaxed in ωB97X-D3(BJ), in PySCF.", "cross_section": "The binary-encounter-Bethe (BEB) model of Kim and Rudd (Phys. Rev. A 50, 3954), a formula with no fitted constant, on the binding and kinetic energies of Hartree–Fock orbitals from PySCF 2.15.1. Those are in def2-TZVP. The level with the largest share (83%) of the orbital that ωB97X-D3(BJ)'s ion lacks is moved to ωB97M-V's vertical ionisation energy, as is any that lies above that, and the others keep Hartree–Fock's energies, which are often too deep. The rates depend strongly on those levels, so they're rougher than the peak. It's the total over all the ions that a collision gives, but leaves out excitation followed by autoionisation. Orbitals of like energies are listed together. Atoms beyond Ne have that basis uncontracted, and SBKJC core potentials, after Huo and Kim (Chem. Phys. Lett. 319, 576). Ionisation from those cores is left out.", "on_G₀W₀'s_levels": "The same sum, on ωB97X-D3(BJ)'s orbitals in that basis, with their binding energies from PySCF's G₀W₀ (density-fitted, by analytic continuation), and with no level moved. Each estimates a band of the photoelectron spectrum, without spin–orbit coupling, though beyond about 20 eV a real band often breaks up into satellites. Levels that DFT puts deeper than 40 eV only keep DFT's energies, and are marked so. A level's make-up is Löwdin's, in the free atoms' orbitals.", "dipole_and_polarisability": "ωB97M-V without its VV10 term, in PySCF, with all electrons in x2c-TZVPPall and diffuse functions. The polarisability is the electronic part alone, from the dipole in small static fields."}, "checks_against_measurements": ["On 1 measured peak cross section of a transition metal's compound, BEB on Hartree–Fock's levels is off by 0.30 Å² (2.0%), but that is too few to judge. BEB on G₀W₀'s levels is off by 9.7%.", "The rates, and the cross sections away from the peak, aren't checked.", "On 23 measured first photoelectron bands of transition metals' compounds (mostly closed shells), G₀W₀ is off by a mean of 0.25 eV (2.6%) and at most 0.7 eV, which passes the limit of 5% that was set beforehand. Their deeper levels aren't checked.", "On 16 measured polarisabilities (of hydrides, halides, three metallocenes and OsO4), ωB97M-V is off by a mean of 0.31 Å³ (3.6%), which passes the limit of 6% that was set beforehand, as do its trends. It had no case like this one, so this counts as unchecked."], "doubts": ["Some of these results are doubtful; see the notes after them."], "vertical_ionisation_energy_eV": {"ωB97M-V": 8.62, "PBE0-D3(BJ)": 8.44, "r²SCAN-D4": 8.36, "B2GP-PLYP-D3(BJ)": 9.22, "CCSD(T)": 8.82}, "Hartree–Fock_orbitals_[binding_eV,kinetic_eV,electrons]": [[9.8, 42.6, 4], [10.0, 104.2, 2, "moved to the ionisation energy"], [11.5, 69.7, 2], [13.2, 255.5, 4], [13.5, 229.6, 4], [13.9, 119.1, 2], [15.0, 38.4, 4], [15.4, 29.5, 2], [16.3, 31.5, 4], [18.5, 32.4, 4], [19.3, 29.3, 2], [23.5, 39.1, 2], [26.3, 15.8, 2], [27.2, 36.9, 4], [35.0, 46.5, 2], [91.7, 137.3, 6], [140.4, 72.1, 2], [307.3, 436.0, 6], [425.4, 602.0, 2]], "BEB_cross_section_Å²": {"10 eV": 0.161, "12 eV": 0.831, "15 eV": 2.01, "20 eV": 4.86, "30 eV": 9.65, "50 eV": 14.2, "70 eV": 15.6, "100 eV": 15.7, "200 eV": 13.3, "500 eV": 8.4, "1000 eV": 5.28}, "its_peak": {"eV": 86, "Å²": 15.8}, "BEB_rate_coefficient_for_Maxwellian_electrons_m³_per_s": {"kT = 2 eV": {"value": 4.1e-16, "with_the_methods'_highest_and_lowest_ionisation_energies": [3.7e-16, 4.3e-16]}, "kT = 3 eV": {"value": 3e-15, "with_the_methods'_highest_and_lowest_ionisation_energies": [2.8e-15, 3.1e-15]}, "kT = 5 eV": {"value": 1.9e-14, "with_the_methods'_highest_and_lowest_ionisation_energies": [1.8e-14, 1.9e-14]}, "kT = 10 eV": {"value": 9.9e-14, "with_the_methods'_highest_and_lowest_ionisation_energies": [9.7e-14, 1e-13]}}, "on_G₀W₀'s_levels": {"G₀W₀_levels_[binding_eV,kinetic_eV,electrons,make-up]": [[8.5, 163.6, 2, "57% Cu 3d, 20% Cu 4s"], [8.8, 104.3, 4, "69% Cl 3p, 29% Cu 3d"], [9.6, 258.7, 4, "100% Cu 3d"], [10.4, 175.7, 4, "69% Cu 3d, 30% Cl 3p"], [10.7, 43.9, 2, "60% Cl 3p, 21% N 2p"], [12.3, 82.2, 2, "29% N 2p, 25% Cu 3d"], [14.3, 35.6, 4, "51% C 2p, 30% H 1s"], [14.6, 30.3, 2, "58% C 2p, 41% H 1s"], [15.4, 29.8, 4, "59% C 2p, 34% H 1s"], [17.3, 32.8, 4, "49% C 2p, 23% H 1s"], [17.8, 28.6, 2, "47% C 2p, 27% N 2p"], [21.3, 39.9, 2, "35% H 1s, 24% C 2s"], [22.3, 16.0, 2, "93% Cl 3s"], [24.3, 38.0, 4, "47% C 2s, 30% H 1s"], [30.2, 47.5, 2, "44% N 2s, 25% C 2s"], [78.4, 137.1, 6, "100% Cu 3p", "DFT's"], [122.2, 71.9, 2, "99% Cu 3s", "DFT's"], [281.2, 435.5, 6, "99% C 1s", "DFT's"], [394.4, 601.5, 2, "100% N 1s", "DFT's"]], "BEB_cross_section_Å²": {"10 eV": 0.28, "12 eV": 1.05, "15 eV": 2.49, "20 eV": 5.78, "30 eV": 11.1, "50 eV": 16.1, "70 eV": 17.6, "100 eV": 17.8, "200 eV": 15.2, "500 eV": 9.66, "1000 eV": 6.09}, "its_peak": {"eV": 88, "Å²": 17.9}, "BEB_rate_coefficient_for_Maxwellian_electrons_m³_per_s": {"kT = 2 eV": 5.2e-16, "kT = 3 eV": 3.7e-15, "kT = 5 eV": 2.2e-14, "kT = 10 eV": 1.1e-13}, "agreement": "Its first level, at 8.49 eV, is 2% below ωB97M-V's vertical ionisation energy without its spin–orbit shift. Its peak is 13% above that on Hartree–Fock's levels, and its rate at kT = 3 eV is 24% above theirs."}, "in_ωB97M-V": {"dipole_moment_D": 8.79, "mean_polarisability_Å³": 12.8}, "atoms_in_ωB97X-D3(BJ)_Å": "Cu 0.000 0.000 0.000; Cl 0.629 -1.831 0.790; C 0.595 2.495 -1.167; N -0.588 1.720 -0.746; C -1.333 2.469 0.285; C -1.461 1.471 -1.909; H 0.293 3.470 -1.593; H 1.250 2.667 -0.302; H 1.155 1.929 -1.924; H -1.675 3.444 -0.111; H -2.206 1.885 0.606; H -0.686 2.641 1.156; H -2.335 0.884 -1.595; H -1.806 2.426 -2.351; H -0.909 0.902 -2.669", "notes_on_the_results": {"doubts": ["The double hybrid lies 0.60 eV outside the other functionals' range for the vertical ionisation energy. Either side may be wrong, as where one determinant describes a species badly."]}, "run_times": ["ωB97X-D3(BJ) relaxations of a neutral species, with its vibrations, and its single points in four functionals and with spin–orbit coupling, and its ions at that structure, its Hartree–Fock orbitals and its dipole in small fields, in PySCF (15 atoms): 629 s on 8 vCPUs (AMD EPYC).", "ωB97X-D3(BJ) single points of a neutral and its cation, with the neutral's Hartree–Fock orbitals and G0W0 levels, in PySCF (15 atoms): 210 s on 4 vCPUs (AMD EPYC)."]}